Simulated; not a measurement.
{"formula": "La3Pt2Ga4", "space_group": "C2/m", "property": "plasma frequency and Fermi velocity", "method": {"name": "r²SCAN", "program": "The DFT code and BoltzTraP2 26.3.1", "known_error": "In our tests on 28 metals, its plasma frequencies missed the measured ones by 13% in the median and were mostly too high, most of all in the magnets Fe and FeSn, at 1.7 and 2.6 times the measured."}, "notes": ["BoltzTraP2 interpolated the bands from 2023 irreducible k-points. The sums over the Fermi surface are at 300 K, without spin–orbit coupling. The plasma frequency is Drude's, unscreened. All electrons are taken to have one mean free path λ, which isn't calculated. Correlations that make electrons heavier are left out."], "structure": {"cell": {"a": 11.264, "b": 4.432, "c": 8.72, "beta": 110.53}, "sites": [["La", "2a", 0, 0, 0], ["La", "4i", 0.321, 0, 0.3571], ["Pt", "4i", 0.3961, 0, 0.7294], ["Ga", "4i", 0.0196, 0, 0.3568], ["Ga", "4i", 0.2547, 0, 0.9158]], "relaxed_in": "r²SCAN", "starting_structure": "a calculated one from the Alexandria database"}, "values": {"plasma_frequency_eV": 2.67, "rms_fermi_velocity_1e5_m_per_s": 4.19, "resistivity_times_mean_free_path_1e-16_ohm_m2": 31.3, "lowest_plasma_frequency_eV": 1.85, "highest_plasma_frequency_eV": 3.53, "resistivity_times_mean_free_path_along_best_axis_1e-16_ohm_m2": 19.3, "resistivity_times_mean_free_path_along_worst_axis_1e-16_ohm_m2": 55.9}, "ground_state": {"method": "r²SCAN", "program": "dft", "energy_above_hull_meV_per_atom": 12, "magnetic_order": "none"}, "notes_on_the_results": {"notes": ["The plasma frequency is 3.53 eV along b, 2.36 at 17° from a and 1.85 at 17° from the normal to the ab plane, with a root mean square of 2.67. On their own k-mesh, these sums have 0.35 states per eV and atom at the Fermi level.", "The resistivity times λ is 19.3 × 10⁻¹⁶ Ω m² along b, 38.2 at 12° from a and 55.9 at 12° from the normal to the ab plane, with a harmonic mean of 31.3."]}, "run_times": {"this_property": ["r²SCAN single point with band energies, 8 runs (9 atoms, 240 k-points): from 12 s (bands at 128 k-points) to 38 s (bands at 1,011 k-points) on 16 vCPUs (AMD EPYC), summing to 3.5 min.", "BoltzTraP2, band interpolation and Boltzmann transport, 4 runs (9 atoms, 6 bands): from 3 s (128 irreducible k-points) to 20 s (2,023 irreducible k-points) on 4 vCPUs (AMD EPYC), summing to 31 s.", "Together these used 59 vCPU-minutes."]}}